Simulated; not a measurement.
{"formula": "MnFeAlB2", "space_group": "Amm2", "property": "Bader charges", "method": {"name": "r²SCAN, with Bader's analysis of the density", "program": "our DFT code", "known_error": "In our tests on over 100 crystals, our DFT code's and VASP's mean charges of an element differed by 0.01 e in the median, and by about 0.3 e at most, in perchlorates, where our DFT code's match a calculation with all the electrons."}, "notes": ["Sites are numbered by element in the order of the structure's list, and are given only where an element's atoms differ by 0.05 e or more.", "A Bader charge is not an oxidation state: in a salt it's usually smaller, and in an alloy it also counts how the atoms share the space.", "Our own script averages the atoms' charges, and gives any maximum of the density on a bond between two like atoms of a non-metal or metalloid to those atoms.", "Electrons between the atoms, as in an electride, count as an atom's unless the density has a maximum there.", "The remaining notes are on the crystal's structure and ground state.", "r²SCAN puts the magnetic metals Cr, Fe and Co too low in energy beside many of their compounds, so one that has been made can seem unstable, most of all where that element is among its competing phases.", "r²SCAN can give a metal moments that are too large, or that the real one lacks, and can choose the wrong order."], "values": {"mean_charges_e": {"Mn": 0.11, "Fe": -0.1, "Al": 1.74, "B": -0.87}, "charges_of_unlike_sites_e": {"B1": -0.91, "B2": -0.84}, "mean_basin_volumes_Å3": {"Mn": 11.1, "Fe": 11.5, "Al": 6.5, "B": 8.4}}, "structure": {"cell": {"a": 2.837, "b": 2.922, "c": 11.085}, "sites": [["Mn", "2a", 0, 0, 0], ["Fe", "2a", 0, 0, 0.2928], ["Al", "2b", 0.5, 0, 0.6475], ["B", "2b", 0.5, 0, 0.441], ["B", "2b", 0.5, 0, 0.8537]], "relaxed_in": "r²SCAN", "starting_structure": "a calculated one from the Open Quantum Materials Database"}, "ground_state": {"method": "r²SCAN", "program": "our DFT code", "energy_above_hull_meV_per_atom": 3, "magnetic_order": "antiferromagnetic"}, "run_times": {"this_property": ["Our DFT code, r²SCAN single point with Bader charges (10 atoms, 1,120 k-points, spin-polarised): 61 s on 16 vCPUs (AMD EPYC)."]}}